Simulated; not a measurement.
{"formula": "SrCaHfTiO6", "space_group": "F-43m", "property": "Raman spectrum", "method": {"name": "harmonic modes at Γ, from force constants, Born charges and Raman tensors by perturbation theory in r²SCAN, with Placzek's formula for a powder's areas at 532 nm and 300 K, off resonance", "program": "The DFT code, with our own scripts for the modes, their symmetries and their areas", "known_error": "In our tests on 40 insulators, half of 110 measured Raman lines were met within 1.4%, and nine in ten within 7%; none of those crystals had an imaginary mode at Γ."}, "notes": ["Strongest means of largest area. Widths aren't calculated, and a narrow line may stand taller.", "A mode whose frequency is imaginary or zero has no Raman strength.", "Only a few kinds of bond are examined in naming a mode's motion, so it may also stretch others.", "Polar modes are given at their transverse frequencies, with only the Raman area that is scattered within about 15 cm⁻¹ of those. Their longitudinal and oblique waves scatter at other frequencies, and are left out of the lines, the total and the shares.", "A negative frequency is an imaginary one.", "Stability away from Γ wasn't calculated.", "The values leave out spin–orbit coupling.", "The remaining notes are on the crystal's structure and ground state.", "In a wide-gap oxide of Ti, V, Nb, Ta, Mo or W, the gap in r²SCAN is typically 0 to 15% below the measured edge of absorption, by our tests."], "caution": "Some of these results are doubtful; see the notes after them.", "values": {"lines_allowed_by_symmetry": 8, "strongest_line_cm-1": null, "strongest_line_percent_of_area": null, "strongest_line_efficiency_1e-9_per_cm_per_sr": null, "total_efficiency_1e-9_per_cm_per_sr": null, "lines": [{"frequency_cm-1": -110, "symmetry": "T2", "area_percent_of_strongest": null, "kinetic_energy_and_motion": "Ca 60%, O 38%"}, {"frequency_cm-1": 115, "symmetry": "T2", "area_percent_of_strongest": null, "kinetic_energy_and_motion": "Sr 75%"}, {"frequency_cm-1": 187, "symmetry": "T2", "area_percent_of_strongest": null, "kinetic_energy_and_motion": "Hf 40%, O 34%, Ca 17%"}, {"frequency_cm-1": 359, "symmetry": "T2", "area_percent_of_strongest": null, "kinetic_energy_and_motion": "Ti 84%, Hf 16%"}, {"frequency_cm-1": 414, "symmetry": "T2", "area_percent_of_strongest": null, "kinetic_energy_and_motion": "O 96%"}, {"frequency_cm-1": 583, "symmetry": "T2", "area_percent_of_strongest": null, "kinetic_energy_and_motion": "O 99%; stretches Hf–O and Ti–O"}, {"frequency_cm-1": 600, "symmetry": "E", "area_percent_of_strongest": null, "kinetic_energy_and_motion": "O 100%; stretches Hf–O and Ti–O"}, {"frequency_cm-1": 884, "symmetry": "A1", "area_percent_of_strongest": null, "kinetic_energy_and_motion": "O 100%; stretches Hf–O and Ti–O"}], "optical_modes_by_where_symmetry_allows_them": {"Raman": "A1 + E", "Raman and infrared": "6T2", "neither Raman nor infrared": "2T1"}, "mean_electronic_permittivity": 4.73}, "structure": {"cell": {"a": 7.976}, "sites": [["Sr", "4a", 0, 0, 0], ["Ca", "4b", 0.5, 0.5, 0.5], ["Hf", "4c", 0.25, 0.25, 0.25], ["Ti", "4d", 0.75, 0.75, 0.75], ["O", "24g", 0.5066, 0.25, 0.25]], "relaxed_in": "r²SCAN", "starting_structure": "a calculated one from the Alexandria database"}, "ground_state": {"method": "r²SCAN", "program": "dft", "energy_above_hull_meV_per_atom": 79, "magnetic_order": "none"}, "notes_on_the_results": {"notes": ["By the unsettled areas, the line of largest area above 50 cm⁻¹, at 884 cm⁻¹ and of symmetry A1, has an efficiency of 43.9 × 10⁻⁹ per cm and steradian, and 51% of the area of all the transverse lines above 50 cm⁻¹. Together, they have 86.6 × 10⁻⁹ per cm and steradian.", "The line at 600 cm⁻¹ is 74% as strong as the strongest, so the calculation's error could make them change places.", "No strongest line or area counts as a value, since the structure is unstable as calculated.", "In the vibration at 884 cm⁻¹, with the largest move of an atom taken as 0.1 Å, the first-order changes of length include +0.10 Å for Ti–O (1.94 Å long) and −0.10 Å for Hf–O (2.05 Å long).", "An imaginary frequency means that in r²SCAN the crystal would distort along that vibration. Moving the atoms along the vibration at 191i cm⁻¹ would lower the space group to I-4, R3 or Cm, or further, depending on how its components are combined.", "An imaginary mode, T1 at 191i cm⁻¹, isn't Raman-active, and so isn't among the lines."]}, "run_times": {"this_property": ["r²SCAN DFPT Γ-point phonons, permittivity and Born charges with their ground state (10 atoms, 4×4×4 k-mesh, further k-points of its own for the field's response): 56 s on 4 vCPUs (Intel Xeon).", "r²SCAN DFPT Raman tensors and χ⁽²⁾ with their ground state (10 atoms, 3×3×3 k-mesh, 5×5×5 k-mesh for the density and further k-points of its own for the field's response): 33 s on 16 vCPUs (Intel Xeon).", "Together these used 13 vCPU-minutes."]}}